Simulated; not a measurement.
{"material": "P6/mmm YCu₅(10-10) on P2₁/m MoTe₂(001)", "family": "joints between two conductors", "design": {"substrate": "MoTe2 P2_1/m", "film": "YCu5", "fit": 1}, "method": "One abrupt interface between two stoichiometric slabs in vacuum, at 0 K, with the film strained to the substrate. Indices are on the axes of each space group's standard setting. Each crystal was relaxed beforehand in r²SCAN+rVV10 in VASP. The learned potential PET-MAD ranked its faces and endings, and with D3 chose the arrangement, and but for magnetic metals and some other magnets set the film's thinning and inner displacements and each slab's far face, which DFT holds as they are. r²SCAN+rVV10 in our DFT code (PAW, 480 eV, dipole correction) relaxed up to 6 Å on each side of the interface, and the same atoms of each slab alone, for up to three pairs of endings. The values are those of the pair with the highest work of separation less the cost of its two cuts, which is the potential's less what the bare slabs gain in DFT.", "check_against_measurements": {"summary": "The works were compared with published values for 30 pairs. The 6 pairs of solid elements, whose values rest on estimated surface energies, were 0.27 J/m² off (root mean square), but the 24 of a metal on a carbide, nitride or boride, mostly measured as liquid drops and then raised by 28% (the median by which the solid metals' calculated surface energies exceed their liquids' measured surface tensions), were 1.3 J/m² too high on average, and their differences hardly beat predicting none (1.15 against 1.26 J/m²). The work functions of 41 faces, nearly all of elements, were 0.31 eV off, and 0.11 eV too low on average. Works between other compounds, and the distance, are unchecked. About a fifth of the library was added after this comparison: most of its magnets, ordered alloys and semimetals, every crystal of over 24 atoms, and those with Pr, Nd or a noble gas.", "properties": {"work of separation": {"bar": "missed, with an error in a change of 1.18 J/m², against a bar of 0.45 and 1.44 for predicting no change", "least_change_taken_as_resolved": "1.45 J/m²"}, "contact potential": {"bar": "missed, with an error in a change of 0.41 eV, against a bar of 0.30 and 0.82 for predicting no change", "least_change_taken_as_resolved": "0.45 eV"}}}, "warnings": ["Nothing tests how far the two crystals would react in time, or whether this interface could be grown. Other faces, endings or oxygen contents can give very different values."], "caution": "Some of these results are doubtful; see the notes after them.", "substrate": {"formula": "MoTe2", "space_group": "P2_1/m", "lattice_lengths_A": [6.331, 3.497, 14.167], "face": "(001)", "cells_in_the_ending": 1, "outer_planes_before_relaxing": "Te, Te at 0.6 Å, Mo₂ at 2.1 Å", "on_the_relaxed_bare_face": "each element's outermost atom lies at a depth of 0.0 Å for Te and 1.9 Å for Mo", "bare_work_function_eV": 4.77}, "film": {"formula": "YCu5", "space_group": "P6/mmm", "lattice_lengths_A": [4.995, 4.995, 4.01], "face": "(10-10)", "cells_in_the_ending": 1, "outer_planes_before_relaxing": "YCu, Cu at 1.4 Å, Cu₂ at 2.2 Å, Cu at 2.9 Å", "on_the_relaxed_bare_face": "each element's outermost atom lies at a depth of 0.0 Å for Y and 0.0 Å for Cu", "note": "The lattice lengths are the unstrained crystal's, and the bare levels the strained film's.", "bare_work_function_eV": 3.48}, "fit": "7 cells of YCu₅(10-10) on 6 of MoTe₂(001), with [2-423] along [010], in 132.8 Å² and 198 atoms; the film is strained by −2.1% and −3.2% in the plane and +3.0% along its normal", "values": {"work_of_separation_J_per_m2": 1.43, "shortest_distance_across_A": 2.52, "contact_potential_eV": -1.29}, "standard_errors": {}, "definitions": {"work_of_separation_J_per_m2": "The energy to part the interface into two relaxed slabs, with the film still strained.", "shortest_distance_across_A": "The shortest distance between an atom of the substrate and one of the film.", "contact_potential_eV": "The film's work function less the substrate's, on the bare faces that join."}, "search": ["the learned potential PET-MAD, with D3's dispersion, relaxed 32 placings of 4 pairs of endings, and has a work of separation of 1.80 J/m² for this one", "MoTe₂ ends, before relaxing and in one cell of its face, in Te, Te at 0.6 Å, Mo₂ at 2.1 Å", "YCu₅ ends, before relaxing and in one cell of its face, in YCu, Cu at 1.4 Å, Cu₂ at 2.2 Å, Cu at 2.9 Å"], "other_endings": ["in the same DFT with MoTe₂ ending in another arrangement of the same planes, which ranks 0.00 J/m² behind: contact potential −1.29 eV and work of separation 1.43 J/m², with a bare work function of 4.77 eV for MoTe₂ and Cu–Te nearest across (its joined cell's furthest atom, of Mo, moved 0.49 Å)", "in the same DFT with MoTe₂ ending in another arrangement of the same planes and YCu₅ ending in Cu, Cu₂ at 0.7 Å, Cu at 1.4 Å, YCu at 2.9 Å, which ranks 0.46 J/m² behind: contact potential −0.42 eV and work of separation 0.98 J/m², with a bare work function of 4.77 eV for MoTe₂, a bare work function of 4.35 eV for YCu₅ and Cu–Te nearest across (its joined cell's furthest atom, of Mo, moved 0.56 Å)", "another pair of endings ties with the first, in this ranking or in the potential's alone, so its values could have come first"], "bonding": "shortest distance across 2.52 Å (Cu–Te, the film's atom first); contacts within 1.17 times their covalent radii and 0.7 Å of both atoms' shortest: Cu–Te 6.8 per nm² at 2.52–3.04 Å, Y–Te 12.8 per nm² at 2.96–3.63 Å", "structure": {"cell_A": [[10.492, 0.0, 0.0], [0.0, 12.662, 0.0], [0.0, 0.0, 38.4]], "symbols": "Te Te Mo Mo Te Te Te Te Mo Mo Te Te Te Te Mo Mo Te Te Te Te Mo Mo Te Te Te Te Mo Mo Te Te Te Te Mo Mo Te Te Te Te Mo Mo Te Te Te Te Mo Mo Te Te Te Te Mo Mo Te Te Te Te Mo Mo Te Te Te Te Mo Mo Te Te Te Te Mo Mo Te Te Cu Cu Cu Cu Y Cu Cu Cu Cu Cu Y Cu Cu Cu Cu Cu Y Cu Cu Cu Cu Cu Y Cu Cu Cu Cu Cu Y Cu Cu Cu Cu Cu Y Cu Cu Cu Cu Cu Y Cu Cu Cu Cu Cu Y Cu Cu Cu Cu Cu Y Cu Cu Cu Cu Cu Y Cu Cu Cu Cu Cu Y Cu Cu Cu Cu Cu Y Cu Cu Cu Cu Cu Y Cu Cu Cu Cu Cu Y Cu Cu Cu Cu Cu Y Cu Cu Cu Cu Cu Y Cu Cu Cu Cu Cu Y Cu Cu Cu Cu Cu Y Cu Cu Cu Cu Cu Y Cu Cu Cu Cu Cu Y Cu Cu Cu Cu Cu Y Cu", "substrate_atoms": 72, "positions_from_the_learned_potential_A": [[2.62, 3.63, 6.81], [0.87, 0.44, 7.38], [0.88, 4.3, 8.75], [2.62, 2.01, 8.96], [2.62, 5.86, 10.3], [0.87, 2.67, 10.91], [0.95, 5.26, 13.74], [2.53, 2.07, 14.37], [2.57, 4.54, 15.83], [0.89, 0.51, 16.07], [0.8, 2.98, 17.44], [2.71, 12.43, 18.05], [2.62, 9.96, 6.81], [0.87, 6.77, 7.38], [0.88, 10.63, 8.75], [2.62, 8.34, 8.96], [2.62, 12.19, 10.3], [0.87, 9.0, 10.91], [0.84, 11.49, 13.97], [2.74, 8.46, 14.26], [2.8, 10.93, 15.76], [1.06, 6.97, 15.79], [0.93, 9.41, 17.15], [2.5, 6.28, 17.9], [6.12, 3.63, 6.81], [4.37, 0.44, 7.38], [4.37, 4.3, 8.75], [6.12, 2.01, 8.96], [6.11, 5.86, 10.3], [4.37, 2.67, 10.91], [4.3, 5.25, 13.87], [6.07, 2.05, 14.43], [5.89, 4.52, 15.83], [4.15, 0.59, 15.91], [4.26, 2.98, 17.48], [6.17, 0.18, 17.67], [6.12, 9.96, 6.81], [4.37, 6.77, 7.38], [4.37, 10.63, 8.75], [6.12, 8.34, 8.96], [6.11, 12.19, 10.3], [4.37, 9.0, 10.91], [4.42, 11.64, 13.78], [6.06, 8.4, 14.37], [6.11, 10.94, 15.77], [4.34, 6.92, 16.0], [4.38, 9.4, 17.36], [6.0, 6.12, 18.01], [9.62, 3.63, 6.81], [7.87, 0.44, 7.38], [7.87, 4.3, 8.75], [9.62, 2.01, 8.96], [9.61, 5.86, 10.3], [7.87, 2.67, 10.91], [7.84, 5.1, 13.94], [9.77, 2.07, 14.32], [9.86, 4.58, 15.73], [8.08, 0.6, 15.83], [7.95, 3.13, 17.13], [9.52, 12.4, 17.91], [9.62, 9.96, 6.81], [7.87, 6.77, 7.38], [7.87, 10.63, 8.75], [9.62, 8.34, 8.96], [9.61, 12.19, 10.3], [7.87, 9.0, 10.91], [7.85, 11.56, 13.78], [9.5, 8.31, 14.42], [9.41, 10.8, 15.8], [7.6, 6.82, 15.96], [7.71, 9.26, 17.36], [9.68, 6.39, 17.64], [9.81, 9.6, 31.59], [1.16, 10.97, 30.87], [3.47, 10.04, 30.86], [1.56, 8.7, 30.36], [9.81, 9.6, 28.81], [2.31, 10.51, 28.75], [1.56, 8.7, 27.26], [3.44, 10.05, 26.57], [1.19, 10.96, 26.57], [3.81, 7.79, 25.85], [1.56, 8.71, 24.34], [0.07, 11.39, 24.36], [9.82, 9.61, 22.8], [1.16, 10.98, 22.08], [3.42, 10.02, 22.08], [1.51, 8.71, 21.36], [9.77, 9.68, 19.74], [2.25, 10.51, 19.89], [0.81, 0.56, 31.59], [2.66, 1.93, 30.87], [4.97, 1.0, 30.86], [3.06, 12.31, 30.36], [0.82, 0.56, 28.81], [3.81, 1.46, 28.75], [3.06, 12.31, 27.26], [4.94, 1.01, 26.57], [2.69, 1.91, 26.57], [5.31, 11.41, 25.85], [3.07, 12.31, 24.36], [1.57, 2.37, 24.37], [0.82, 0.55, 22.94], [2.68, 1.91, 22.15], [4.94, 0.98, 22.1], [3.07, 12.3, 21.49], [0.77, 0.74, 20.1], [3.8, 1.47, 19.96], [5.31, 11.41, 31.59], [7.16, 0.12, 30.87], [9.46, 11.85, 30.86], [7.56, 10.5, 30.36], [5.31, 11.41, 28.81], [8.31, 12.32, 28.75], [7.56, 10.51, 27.26], [9.43, 11.86, 26.57], [7.18, 0.11, 26.57], [9.81, 9.6, 25.85], [7.56, 10.51, 24.37], [6.05, 0.56, 24.35], [5.28, 11.4, 22.88], [7.16, 0.09, 22.16], [9.44, 11.91, 22.2], [7.61, 10.5, 21.49], [5.31, 11.19, 19.98], [8.25, 12.34, 20.09], [2.31, 4.18, 31.59], [4.16, 5.54, 30.87], [6.47, 4.61, 30.86], [4.56, 3.27, 30.36], [2.32, 4.18, 28.81], [5.31, 5.08, 28.75], [4.56, 3.27, 27.26], [6.44, 4.63, 26.57], [4.19, 5.53, 26.57], [6.81, 2.37, 25.85], [4.55, 3.26, 24.39], [3.05, 5.99, 24.36], [2.31, 4.18, 22.87], [4.17, 5.53, 22.19], [6.44, 4.63, 22.24], [4.58, 3.24, 21.53], [2.39, 4.06, 19.92], [5.32, 5.04, 20.15], [6.81, 2.37, 31.59], [8.66, 3.73, 30.87], [0.47, 2.81, 30.86], [9.06, 1.46, 30.36], [6.81, 2.37, 28.81], [9.81, 3.27, 28.75], [9.06, 1.46, 27.26], [0.44, 2.82, 26.57], [8.68, 3.72, 26.57], [0.81, 0.56, 25.85], [9.05, 1.46, 24.38], [7.57, 4.15, 24.38], [6.8, 2.36, 22.86], [8.68, 3.76, 22.14], [0.42, 2.82, 22.19], [8.97, 1.53, 21.49], [6.75, 2.39, 19.88], [9.81, 3.3, 19.92], [3.81, 7.79, 31.59], [5.66, 9.16, 30.87], [7.97, 8.23, 30.86], [6.06, 6.89, 30.36], [3.81, 7.79, 28.81], [6.81, 8.7, 28.75], [6.06, 6.89, 27.26], [7.93, 8.24, 26.57], [5.69, 9.15, 26.57], [8.31, 5.98, 25.85], [6.05, 6.89, 24.42], [4.55, 9.61, 24.35], [3.82, 7.8, 22.9], [5.7, 9.17, 22.14], [7.95, 8.25, 22.18], [6.06, 6.91, 21.61], [3.92, 7.81, 20.01], [6.92, 8.68, 19.98], [8.31, 5.98, 31.59], [10.15, 7.35, 30.87], [1.97, 6.42, 30.86], [0.06, 5.08, 30.36], [8.31, 5.99, 28.81], [0.81, 6.89, 28.75], [0.06, 5.08, 27.26], [1.94, 6.44, 26.57], [10.18, 7.34, 26.57], [2.31, 4.17, 25.85], [0.08, 5.09, 24.38], [9.09, 7.82, 24.36], [8.31, 6.0, 22.98], [10.18, 7.34, 22.1], [1.95, 6.46, 22.12], [0.13, 5.05, 21.46], [8.27, 5.95, 20.18], [0.78, 6.85, 19.94]], "relaxed_positions_A": [[2.62, 3.63, 6.81], [0.87, 0.44, 7.38], [0.88, 4.3, 8.75], [2.62, 2.01, 8.96], [2.62, 5.86, 10.3], [0.87, 2.67, 10.91], [0.92, 5.32, 13.76], [2.51, 2.13, 14.38], [2.56, 4.58, 15.81], [0.87, 0.52, 16.05], [0.8, 3.01, 17.43], [2.68, 12.46, 18.02], [2.62, 9.96, 6.81], [0.87, 6.77, 7.38], [0.88, 10.63, 8.75], [2.62, 8.34, 8.96], [2.62, 12.19, 10.3], [0.87, 9.0, 10.91], [0.83, 11.5, 13.99], [2.73, 8.5, 14.29], [2.8, 10.94, 15.78], [1.08, 7.0, 15.82], [0.93, 9.44, 17.2], [2.52, 6.3, 17.9], [6.12, 3.63, 6.81], [4.37, 0.44, 7.38], [4.37, 4.3, 8.75], [6.12, 2.01, 8.96], [6.11, 5.86, 10.3], [4.37, 2.67, 10.91], [4.3, 5.26, 13.86], [6.06, 2.07, 14.48], [5.87, 4.56, 15.86], [4.11, 0.63, 15.9], [4.24, 3.01, 17.45], [6.13, 0.18, 17.67], [6.12, 9.96, 6.81], [4.37, 6.77, 7.38], [4.37, 10.63, 8.75], [6.12, 8.34, 8.96], [6.11, 12.19, 10.3], [4.37, 9.0, 10.91], [4.39, 11.68, 13.78], [6.07, 8.45, 14.4], [6.09, 10.96, 15.78], [4.36, 6.92, 16.0], [4.38, 9.43, 17.38], [5.99, 6.16, 18.03], [9.62, 3.63, 6.81], [7.87, 0.44, 7.38], [7.87, 4.3, 8.75], [9.62, 2.01, 8.96], [9.61, 5.86, 10.3], [7.87, 2.67, 10.91], [7.81, 5.14, 13.99], [9.73, 2.13, 14.36], [9.85, 4.62, 15.77], [8.07, 0.66, 15.88], [7.94, 3.18, 17.23], [9.52, 12.44, 17.93], [9.62, 9.96, 6.81], [7.87, 6.77, 7.38], [7.87, 10.63, 8.75], [9.62, 8.34, 8.96], [9.61, 12.19, 10.3], [7.87, 9.0, 10.91], [7.85, 11.65, 13.82], [9.5, 8.35, 14.47], [9.41, 10.84, 15.83], [7.59, 6.87, 15.98], [7.71, 9.3, 17.39], [9.69, 6.46, 17.66], [9.81, 9.6, 31.67], [1.16, 10.97, 30.94], [3.47, 10.04, 30.94], [1.57, 8.69, 30.44], [9.81, 9.6, 28.89], [2.32, 10.5, 28.82], [1.57, 8.69, 27.34], [3.44, 10.05, 26.65], [1.19, 10.95, 26.65], [3.81, 7.79, 25.92], [1.56, 8.69, 24.42], [0.08, 11.38, 24.43], [9.83, 9.61, 22.87], [1.17, 10.96, 22.11], [3.42, 10.0, 22.11], [1.53, 8.69, 21.39], [9.78, 9.66, 19.81], [2.23, 10.52, 19.91], [0.82, 0.55, 31.67], [2.66, 1.92, 30.94], [4.97, 0.99, 30.94], [3.07, 12.31, 30.44], [0.82, 0.56, 28.89], [3.81, 1.46, 28.82], [3.06, 12.31, 27.34], [4.94, 1.01, 26.65], [2.69, 1.91, 26.65], [5.31, 11.41, 25.92], [3.07, 12.29, 24.47], [1.58, 2.37, 24.43], [0.84, 0.54, 23.01], [2.69, 1.91, 22.21], [4.96, 0.97, 22.15], [3.08, 12.29, 21.58], [0.8, 0.68, 20.17], [3.76, 1.45, 20.02], [5.31, 11.41, 31.67], [7.16, 0.11, 30.94], [9.47, 11.85, 30.94], [7.56, 10.5, 30.44], [5.32, 11.41, 28.89], [8.31, 12.31, 28.82], [7.56, 10.5, 27.34], [9.44, 11.86, 26.65], [7.19, 0.1, 26.65], [9.81, 9.6, 25.92], [7.56, 10.48, 24.44], [6.05, 0.55, 24.42], [5.28, 11.4, 22.94], [7.18, 0.09, 22.24], [9.45, 11.9, 22.26], [7.61, 10.5, 21.53], [5.29, 11.2, 20.04], [8.26, 12.33, 20.13], [2.31, 4.17, 31.67], [4.16, 5.54, 30.94], [6.47, 4.61, 30.94], [4.56, 3.27, 30.44], [2.32, 4.17, 28.89], [5.31, 5.08, 28.82], [4.56, 3.27, 27.34], [6.44, 4.62, 26.65], [4.19, 5.53, 26.65], [6.81, 2.36, 25.92], [4.55, 3.24, 24.47], [3.06, 5.98, 24.43], [2.31, 4.18, 22.94], [4.18, 5.53, 22.24], [6.46, 4.62, 22.27], [4.59, 3.24, 21.58], [2.39, 4.06, 20.0], [5.31, 5.04, 20.18], [6.81, 2.36, 31.67], [8.66, 3.73, 30.94], [0.47, 2.8, 30.94], [9.06, 1.46, 30.44], [6.81, 2.36, 28.89], [9.81, 3.27, 28.82], [9.06, 1.46, 27.34], [0.44, 2.81, 26.65], [8.69, 3.72, 26.65], [0.82, 0.55, 25.92], [9.05, 1.45, 24.45], [7.57, 4.16, 24.44], [6.81, 2.36, 22.94], [8.7, 3.75, 22.21], [0.44, 2.79, 22.23], [8.99, 1.52, 21.53], [6.77, 2.35, 19.96], [9.81, 3.28, 19.96], [3.81, 7.79, 31.67], [5.66, 9.16, 30.94], [7.97, 8.23, 30.94], [6.06, 6.88, 30.44], [3.82, 7.79, 28.89], [6.81, 8.69, 28.82], [6.06, 6.88, 27.34], [7.94, 8.24, 26.65], [5.69, 9.15, 26.65], [8.31, 5.98, 25.92], [6.05, 6.87, 24.49], [4.55, 9.6, 24.41], [3.83, 7.79, 22.96], [5.7, 9.17, 22.19], [7.99, 8.24, 22.19], [6.09, 6.91, 21.66], [3.94, 7.78, 20.08], [6.9, 8.69, 20.02], [8.31, 5.98, 31.67], [10.16, 7.35, 30.94], [1.97, 6.42, 30.94], [0.07, 5.08, 30.44], [8.31, 5.98, 28.89], [0.82, 6.89, 28.82], [0.07, 5.08, 27.34], [1.94, 6.43, 26.65], [10.18, 7.34, 26.65], [2.31, 4.17, 25.92], [0.08, 5.08, 24.45], [9.09, 7.81, 24.42], [8.32, 6.0, 23.03], [10.19, 7.33, 22.15], [1.95, 6.45, 22.19], [0.13, 5.03, 21.51], [8.28, 5.91, 20.21], [0.79, 6.79, 19.98]], "largest_force_eV_per_A": 0.042}, "notes_on_the_results": {"warnings": ["MoTe₂ has few states at its Fermi level, which its faces, strain or doping can therefore move, and it's calculated without spin–orbit coupling."]}, "run_times": ["structure search with the learned potential PET-MAD and D3 (198 atoms): 368 s on 16 vCPUs (AMD EPYC).", "r²SCAN+rVV10 relaxation of a slab in our DFT code, 8 runs (72 to 198 atoms): 94 to 3,686 s each on 16 vCPUs (AMD EPYC, Intel Xeon).", "r²SCAN+rVV10 single point of a slab in our DFT code, 3 runs (198 atoms): 469 to 562 s each on 60 vCPUs (AMD EPYC).", "r²SCAN+rVV10 single point of a slab in our DFT code, 4 runs (72 to 126 atoms): 132 to 532 s each on 16 vCPUs (Intel Xeon)."]}